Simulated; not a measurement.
{"formula": "CsTlPaCl6", "space_group": "P-31c", "property": "effective masses", "method": {"name": "r²SCAN+rVV10 without spin–orbit coupling or phonons, as the bare bands' conductivity masses, averaged over each edge's carriers at 300 K", "program": "The DFT code and BoltzTraP2 26.3.1"}, "notes": ["A carrier's mass is the harmonic mean over directions.", "The distance to the next band is the least at one k-point, among the states within 0.1 eV of the edge.", "A density-of-states mass is that of one band with both spins which would hold as many carriers.", "The moments are held in their order, which a real crystal may have lost at 300 K. Another order, even of nearly the same energy, can halve or double a heavy mass.", "Values are capped at 50 mₑ. A heavier mass is only rough, and the interpolation's noise can make it far too light.", "In reality an actinide's 5f bands are much changed by spin–orbit coupling and by correlation, which are left out, so the figures for any edge that is made of them are only a rough guide.", "The remaining notes are on the crystal's structure and ground state.", "Few compounds of Pa have been made, so a missing competing phase is likelier than usual.", "A partly filled 5f shell has several states in r²SCAN, and a calculation can end in one that is up to 0.1 eV per atom above the lowest, with another gap and another ranking of the magnetic orders.", "r²SCAN puts the filled 5f levels of protactinium too high and the empty ones too low, so the real gap may be much wider than r²SCAN's, as it was by 1.5 to 2 eV in our tests of three dioxides.", "With spin–orbit coupling a gap in r²SCAN+rVV10 is usually too narrow, so it needn't be nearer the real one than the gap without.", "r²SCAN+rVV10 can choose the wrong magnetic order, or give one to a crystal that really has none."], "caution": "Some of these results are doubtful; see the notes after them.", "structure": {"cell": {"a": 8.278, "c": 10.547}, "sites": [["Cs", "2c", "1/3", "2/3", 0.25], ["Tl", "2b", 0, 0, 0], ["Pa", "2d", "2/3", "1/3", 0.25], ["Cl", "12i", 0.0774, 0.3935, 0.6091]], "relaxed_in": "r²SCAN+rVV10", "starting_structure": "a calculated one from the Alexandria database"}, "values": {"electron_mass_mₑ": 8.7, "electron_masses_by_direction_mₑ": {"in the ab plane": 13, "along c": 5.2}, "electron_density_of_states_mass_mₑ": 7.9, "effective_density_of_conduction_states_at_300_K_per_cm3": 5.6e+20, "conduction_bottom_at": "M", "distance_to_the_next_conduction_band_of_its_spin_eV": 0.0, "distance_to_the_conduction_bottom_of_the_other_spin_eV": 0.18, "hole_mass_mₑ": "over 50", "hole_masses_by_direction_mₑ": {"in the ab plane": "over 50", "along c": "over 50"}, "hole_density_of_states_mass_mₑ": 21, "effective_density_of_valence_states_at_300_K_per_cm3": 2.4e+21, "valence_top_at": "Γ", "distance_to_the_next_valence_band_of_its_spin_eV": 0.0, "distance_to_the_valence_top_of_the_other_spin_eV": 2.67}, "ground_state": {"method": "r²SCAN+rVV10", "program": "dft", "energy_above_hull_meV_per_atom": 58, "magnetic_order": "ferromagnetic", "kind_of_order_is_decided_in_this_method": false}, "notes_on_the_results": {"notes": ["The valence band comes within 0.02 eV of its top at M too.", "Holes, whose edge lies at Γ: 4100 mₑ in the ab plane and 1400 along c, with a harmonic mean of 2500. Their band comes within 0.02 eV of that edge at M, where the gap counts as direct. Their density-of-states mass, that of one band with both spins which would hold as many carriers as all their valleys do, is 21.0 mₑ. At the edge's own wavevector, the next band of its spin lies 0.01 eV lower. Among the states within 0.1 eV of the edge, that vertical distance falls to zero. The other spin's edge lies about 2.67 eV lower.", "HSE06 puts the conduction bottom at Γ, so the electrons' masses may differ from these.", "The gap of these bands, 1.24 eV, is well under HSE06's, 2.99, so their edges may be other states than the real ones, or have other shapes.", "The remaining notes are on the crystal's structure and ground state.", "The ground state's moments on protactinium are the spins alone, without the orbital moments that spin–orbit coupling brings. The real moments on protactinium, and their order, may be quite different, or they may vanish.", "The magnetic order is undecided, since the lowest states are too close to rank with confidence. The spins lie 7.1 Å or more apart and hardly couple, so they would be paramagnetic at all but the lowest temperatures.", "The gap depends on the order: in r²SCAN+rVV10 and on the same k-points, another state, with opposed spins and no net moment, has a gap that is 0.05 eV wider."], "on_the_method": {"known_error": "We have no test on magnets or on bands as narrow as its electrons' and holes', whose masses depend strongly on the functional, and whose real carriers often hop as small polarons."}}, "run_times": {"this_property": ["r²SCAN+rVV10 single point with band energies, 5 runs (18 atoms, 81 k-points, spin-polarised): from 33 s (bands at 105 k-points) to 2.6 min (bands at 320 k-points) on 16 vCPUs, summing to 5.8 min.", "BoltzTraP2, band interpolation and Boltzmann transport (18 atoms, 20 bands, 193 irreducible k-points): 5 s on 4 vCPUs (AMD EPYC).", "Together these used 93 vCPU-minutes."]}}